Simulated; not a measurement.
{"formula": "Sr4CuRu3O12", "space_group": "I4/mmm", "property": "magnetic ground state among collinear orders", "method": {"name": "r²SCAN+U (U = 3 eV on Cu)", "program": "dft", "known_error": "It can choose the wrong order, or give one to a crystal that really has none, and on three antiferromagnets of divalent Cu in our tests, r²SCAN with a U made the strongest coupling 1.3 to 1.9 times the measured one. Its competing phases and elements may have used any of our builds. Put on one zero, their energies agreed within 0.13 meV per atom in nine of ten, but about one magnetic run in fifty ended in another state."}, "notes": ["The moments are spins alone, and a site's is that within a sphere whose radius is about 0.4 of its atom's shortest bond. That holds only a third to three quarters of a 4d or 5d ion's spin.", "A label such as Ru2 counts that element's sites, in the structure's order.", "With a U, an order of the d orbitals can distort a crystal far more than it really does."], "caution": "Some of these results are doubtful; see the notes after them.", "structure": {"cell": {"a": 7.971, "c": 7.69}, "sites": [["Sr", "8f", 0.25, 0.25, 0.25], ["Cu", "2a", 0, 0, 0], ["Ru", "2b", 0, 0, 0.5], ["Ru", "4c", 0, 0.5, 0], ["O", "4d", 0, 0.5, 0.25], ["O", "4e", 0, 0, 0.2528], ["O", "8i", 0.2596, 0, 0], ["O", "8j", 0.247, 0.5, 0]], "relaxed_in": "r²SCAN+U (U = 3 eV on Cu)", "starting_structure": "a calculated one from the Alexandria database"}, "values": {"magnetic_order": "antiferromagnetic", "kind_of_order_is_decided_in_this_method": true, "net_moment_μB_per_formula_unit": 0.0, "site_moments_μB": {"Cu": [0.77, -0.77], "Ru2": [1.35, -1.35], "Ru1": [1.17, -1.17], "O4": [0.13, -0.13], "O3": [0.14, -0.14], "O2": [0.28, -0.28]}, "list_of_orders": [{"order": "spins opposed in none of the Cu–Ru1 pairs at 3.90 Å, all of the Ru2–Ru2 pairs at 3.90 Å, none of the Cu–Ru2 pairs at 3.96 Å and all of the Cu–Ru1 pairs at 5.60 Å", "energy_meV_per_magnetic_atom": -27}, {"order": "spins opposed in none of the Cu–Ru1 pairs at 3.90 Å, all of the Ru2–Ru2 pairs at 3.90 Å, half of the Cu–Ru2 pairs at 3.96 Å and none of the Cu–Ru1 pairs at 5.60 Å", "energy_meV_per_magnetic_atom": -24}, {"order": "spins opposed in none of the Cu–Ru1 pairs at 3.90 Å, all of the Ru2–Ru2 pairs at 3.90 Å, half of the Cu–Ru2 pairs at 3.96 Å and half of the Cu–Ru1 pairs at 5.60 Å", "energy_meV_per_magnetic_atom": -23}, {"order": "the ground state's order (spins opposed in none of the Cu–Ru1 pairs at 3.90 Å, all of the Ru2–Ru2 pairs at 3.90 Å, all of the Cu–Ru2 pairs at 3.96 Å and all of the Cu–Ru1 pairs at 5.60 Å)", "energy_meV_per_magnetic_atom": -19.5}, {"order": "spins opposed in all of the Cu–Ru1 pairs at 3.90 Å, all of the Ru2–Ru2 pairs at 3.90 Å, all of the Cu–Ru2 pairs at 3.96 Å and none of the Cu–Ru1 pairs at 5.60 Å", "energy_meV_per_magnetic_atom": -4.0}, {"order": "parallel spins", "energy_meV_per_magnetic_atom": 0}, {"order": "Cu opposed to Ru (spins opposed in all of the Cu–Ru1 pairs at 3.90 Å, none of the Ru2–Ru2 pairs at 3.90 Å, all of the Cu–Ru2 pairs at 3.96 Å and all of the Cu–Ru1 pairs at 5.60 Å)", "energy_meV_per_magnetic_atom": 24}]}, "ground_state": {"method": "r²SCAN+U", "program": "dft", "energy_above_hull_meV_per_atom": 34}, "notes_on_the_results": {"notes": ["By their coarse meshes of k-points, the list's energies can be several meV off.", "The crystal's relaxation began in space group Im-3m with 20 atoms in the primitive cell, and didn't keep that symmetry.", "Spins are opposed in all of the Ru2–Ru2 pairs at 3.84 Å and in all of the Cu–Ru2 pairs at 3.99 Å. The pairs that O bridges at over 140° are Cu–O–Ru at 3.84 Å (180°) and 3.99 Å (180°), 2/3 opposed; and Ru–O–Ru at 3.84 Å (180°) and 3.99 Å (180°), 1/3 opposed.", "This is the lowest state found from 15 collinear starts. The list's distances and energies, per Cu or Ru atom, are from rougher runs with fewer k-points, on the structure relaxed from parallel spins. With the two compared states relaxed and with the full k-points, this state lies 42 meV per Cu or Ru atom below parallel spins. The order that is lowest in the list ends 4.0 meV per Cu or Ru atom above this one. The list leaves out further states, from −14.0 up.", "This order ends lower than in the list, after a relaxation that strains the crystal by up to 1.5%.", "The electrons with a U may settle in several states, and this is the lowest that a search found in this cell. The orbitals with a U have less symmetry than the starting structure, and the atoms were free to follow. A run that starts from free atoms' orbitals, with high parallel spins, ends instead in another metallic state. That lies 5 meV per atom above the lowest state that a search of the orbitals finds, with both on a starting guess that a learned potential had relaxed and DFT hadn't.", "The crystal comes out as a metal with its U, which suits insulators: a U favours moments, and an order of charges or orbitals that would open a gap can be missed.", "The ground state leaves out spin–orbit coupling, which is strong on Ru, and can change or remove the moments, and with them the order and any gap."]}}